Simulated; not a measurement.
{"formula": "Pb3P2S8", "space_group": "P2_13", "property": "spin–orbit splittings at the band edges", "method": {"name": "r²SCAN with spin–orbit coupling", "program": "dft", "known_error": "In our tests on 11 semiconductors with no atom heavier than tellurium, r²SCAN's split-off energies were typically 5% under the measured ones (in Carrier and Wei, arXiv:cond-mat/0403409), while its gaps are usually too narrow, and its spin splittings have had only one test against measurement (Sakano et al., arXiv:1205.3005)."}, "notes": ["The bands, and so the gap, were made self-consistent with spin–orbit coupling, with no atom moved.", "Coordinates of k are in the reciprocal axes of the conventional cell.", "The remaining notes are on the crystal's structure and ground state.", "The gap in r²SCAN+rVV10 is typically 20 to 30% too narrow, by our tests.", "With spin–orbit coupling a gap in r²SCAN+rVV10 is usually too narrow, so it needn't be nearer the real one than the gap without."], "caution": "The crystal's structure or ground state is in some doubt; see the notes after the results.", "structure": {"cell": {"a": 10.931}, "sites": [["Pb", "12b", 0.0071, 0.2753, 0.8878], ["P", "4a", 0.4014, 0.4014, 0.4014], ["P", "4a", 0.6765, 0.6765, 0.6765], ["S", "4a", 0.2936, 0.2936, 0.2936], ["S", "4a", 0.7864, 0.7864, 0.7864], ["S", "12b", 0.0081, 0.745, 0.342], ["S", "12b", 0.0197, 0.701, 0.0377]], "relaxed_in": "r²SCAN+rVV10", "starting_structure": "a calculated one from the Materials Project"}, "values": {"r²SCAN_gap_without_the_coupling_eV": 2.51, "r²SCAN_gap_with_the_coupling_eV": 2.09, "valence_top_at": "near k = (0.25, 0.25, 0.25)", "conduction_bottom_at": "near k = (0.33, 0.17, 0)", "valence_spin_splitting_meV": 14, "conduction_spin_splitting_meV": 33, "conduction_spin_splitting_coefficient_α_eV_Å": 0.32}, "measured": ["Measured: band gap 2.4 eV (cubic, indirect)."], "ground_state": {"method": "r²SCAN+rVV10", "program": "dft", "energy_above_hull_meV_per_atom": 0, "magnetic_order": "none"}, "notes_on_the_results": {"notes": ["Without the coupling, neither edge is a threefold level that lies clear of the other bands, so no split-off energy is given.", "Spins at the valence edge: the band's two branches lie 14 meV apart. The edge is a valley away from the k-points at which time reversal makes them meet, so it has no linear coefficient.", "Spins at the conduction edge: the band's two branches lie 33 meV apart. The edge lies 0.136 Å⁻¹ from X, where time reversal makes them meet, and 14 meV lower than the band there. Near X they part by 2αk, with a linear coefficient α of 0.32 eV Å along [1 0 0] and next to nothing across it. The edge's offset is partly in a direction with less splitting, and parts the levels only as 0.096 Å⁻¹ would at the largest α. The spins keep mostly to one axis, along [1 0 0]. Their component along it makes up 100% of their squared length, with each direction of k weighted by its splitting squared. The points that are equivalent to it, or nearly, have other axes, and over them all the share is 33%. Rashba's pattern makes up 0% of the spins' squared length, with the same weights.", "The remaining notes are on the crystal's structure and ground state.", "The ground state's band edges weren't searched for again with spin–orbit coupling, so its gap with that may be too wide."]}, "run_times": {"this_property": ["r²SCAN single point, 2 runs (52 atoms): 13 s (3×3×3 k-mesh) and 14 s (32 k-points) on 16 vCPUs (AMD EPYC).", "r²SCAN single point with band energies, 2 runs (52 atoms, 3×3×3 k-mesh): 32 s (bands at 15 k-points) and 33 s (bands at 19 k-points) on 16 vCPUs (AMD EPYC).", "r²SCAN+SOC single point with band energies (52 atoms, 3×3×3 k-mesh, with a search for the band edges over many further k-points): 6.5 min on 16 vCPUs (AMD EPYC).", "Together these used 2.2 vCPU-hours."]}}